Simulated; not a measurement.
{"formula": "Co3PdPt12", "space_group": "P4/mmm", "property": "Bader charges", "method": {"name": "r²SCAN, with Bader's analysis of the density", "program": "our DFT code", "known_error": "In our tests on over 100 crystals, our DFT code's and VASP's mean charges of an element differed by 0.01 e in the median, and by about 0.3 e at most, in perchlorates, where our DFT code's match a calculation with all the electrons."}, "notes": ["Sites are numbered by element in the order of the structure's list, and are given only where an element's atoms differ by 0.05 e or more.", "A Bader charge is not an oxidation state: in a salt it's usually smaller, and in an alloy it also counts how the atoms share the space.", "Our own script averages the atoms' charges, and gives any maximum of the density on a bond between two like atoms of a non-metal or metalloid to those atoms.", "Electrons between the atoms, as in an electride, count as an atom's unless the density has a maximum there.", "The values leave out spin–orbit coupling.", "The remaining notes are on the crystal's structure and ground state.", "r²SCAN can give a metal moments that are too large, or that the real one lacks, and can choose the wrong order."], "values": {"mean_charges_e": {"Co": 0.79, "Pd": 0.16, "Pt": -0.21}, "charges_of_unlike_sites_e": {"Pt1": -0.26, "Pt2": -0.11, "Pt3": -0.23, "Pt4": -0.26, "Pt5": -0.17}, "mean_basin_volumes_Å3": {"Co": 9.7, "Pd": 13.6, "Pt": 16.0}}, "structure": {"cell": {"a": 3.882, "c": 15.566}, "sites": [["Co", "1a", 0, 0, 0], ["Co", "2g", 0, 0, 0.249], ["Pd", "1b", 0, 0, 0.5], ["Pt", "1c", 0.5, 0.5, 0], ["Pt", "1d", 0.5, 0.5, 0.5], ["Pt", "2h", 0.5, 0.5, 0.2472], ["Pt", "4i", 0, 0.5, 0.1239], ["Pt", "4i", 0, 0.5, 0.3701]], "relaxed_in": "r²SCAN", "starting_structure": "a calculated one from the Alexandria database"}, "ground_state": {"method": "r²SCAN", "program": "our DFT code", "energy_above_hull_meV_per_atom": 0, "magnetic_order": "ferromagnetic"}, "run_times": {"this_property": ["Our DFT code, r²SCAN single point with Bader charges (16 atoms, 864 k-points, spin-polarised): 96 s on 16 vCPUs (AMD EPYC)."]}}